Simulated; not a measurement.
{"formula": "LuCu2In", "space_group": "Fm-3m", "property": "electron–phonon coupling and superconductivity", "method": {"name": "Harmonic phonons and their coupling to the electrons by linear response in r²SCAN, without spin–orbit coupling, and then the isotropic Eliashberg equations, with an assumed μ* of 0.13, the conventional value (arXiv:cond-mat/9604124), which we take at the phonons' root mean square energy", "program": "our DFT code", "known_error": "In our tests on 39 superconductors it gave 0.3 to 5.5 times the measured transition temperature, and typically 1.3 times, on 20 its λ was typically 1.5 times the value inferred from experiment, and a few metals that hardly superconduct, or don't, got transitions of up to 12 K."}, "notes": ["The mesh of phonons stands for a supercell 14 Å wide. The electrons' smearing of 0.4 eV, with which the phonons were calculated, can hide a weak charge-density wave. For the sums over the Fermi surface, the phonons and their coupling were interpolated onto a much denser mesh.", "A transition temperature of zero means that none was found down to 0.1 K."], "caution": "Some of these results are doubtful; see the notes after them.", "values": {"electron_phonon_coupling_lambda": 0.32, "lambda_by_the_element_that_moves": {"Lu": 0.1, "Cu": 0.16, "In": 0.07}, "three_lowest_branches_share_of_lambda_percent": 48, "most_strongly_coupled_share_of_the_zone_that_gives_half_of_lambda_percent": 38, "superconducting_temperature_K": 0.0, "superconducting_temperature_at_other_mu_star_K": {"0.10": 0.11, "0.16": 0}, "superconducting_temperature_anisotropic_K": 0.0, "sommerfeld_coefficient_with_phonon_enhancement_mJ_per_K2_per_mol_of_formula_units": 4.3, "states_of_both_spins_at_fermi_level_per_eV_per_atom": 0.35, "plasma_energy_eV": 5.3, "root_mean_square_fermi_speed_1e6_m_per_s": 0.73, "coupling_weighted_logarithmic_mean_phonon_energy_meV": 11, "coupling_weighted_root_mean_square_phonon_energy_meV": 13, "lambda_times_mean_square_phonon_energy_meV2": 56, "phonon_energy_below_which_half_of_lambda_lies_meV": 11, "highest_phonon_energy_meV": 22}, "structure": {"cell": {"a": 6.492}, "sites": [["Lu", "4a", 0, 0, 0], ["Cu", "8c", 0.25, 0.25, 0.25], ["In", "4b", 0.5, 0.5, 0.5]], "relaxed_in": "r²SCAN", "starting_structure": "a measured one from the Crystallography Open Database"}, "ground_state": {"method": "r²SCAN", "program": "our DFT code", "energy_above_hull_meV_per_atom": 39, "magnetic_order": "none"}, "notes_on_the_results": {"notes": ["The density of states is averaged over much less than 0.1 eV, and a mean over that range differs from it.", "With an eighth of the points on the mesh for the Fermi surface, λ comes out within 1%. The full mesh's density of states is within 3% of the converged one. The phonons' own mesh wasn't refined. The phonons were calculated directly at none of the wavevectors that would double the primitive cell, so an instability there could be missed.", "The remaining notes are on the crystal's structure and ground state.", "An estimate puts this formula's other structure higher. It rests on a stored DFT result in VASP's r²SCAN, shifted by a fit to the scale of our DFT code's r²SCAN. Only the shift depends on a structure that a learned potential relaxed."]}, "run_times": {"this_property": ["Our DFT code, r²SCAN single point (4 atoms, 5×5×5 k-mesh): 4 s on 4 vCPUs (Intel Xeon).", "Our DFT code, r²SCAN relaxation, 2 runs (4 atoms): 7 s (8×8×8 k-mesh, 3 steps) and 14 s (15×15×15 k-mesh, 2 steps) on 4 vCPUs (Intel Xeon).", "Our DFT code, r²SCAN DFPT electron–phonon coupling with its ground state, Boltzmann resistivity and Eliashberg equations (4 atoms, 9×9×9 k-mesh, 3×3×3 q-mesh, 22×22×22 fine k- and q-mesh): 6.1 min on 16 vCPUs (AMD EPYC).", "Together these used 99 vCPU-minutes."]}}